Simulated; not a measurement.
{"formula": "RbI", "space_group": "Fm-3m", "property": "the elastic constants, and the bulk, shear and Young's moduli", "method": {"name": "small strains, starting from the crystal as relaxed in r²SCAN", "program": "our DFT code", "run_in": "r²SCAN", "as_run": ["Our DFT code strained the relaxed crystal, in r²SCAN."], "in_general": "The cell is strained slightly along each independent direction, its atoms are relaxed, and the elastic constants are read from the stresses, in the ground state's own method and magnetic order. The moduli are Hill's means for a dense polycrystal at 0 K. They say how a perfect crystal gives at first, and nothing of when it yields or breaks. Our DFT code, VASP or ABINIT gives the forces and stresses, and our own scripts fit the constants to them. Outside our DFT code they also relax the atoms, and they correct VASP's stress for its cutoff."}, "notes": ["Our DFT code strained the relaxed crystal, in r²SCAN."], "caution": "Some of these results are doubtful; see the notes after them.", "values": {"bulk_modulus_in_GPa": 11, "shear_modulus_in_GPa": 6, "Young's_modulus_in_GPa": 14}, "structure": {"cell": {"a": 7.4}, "sites": [["Rb", "4a", 0, 0, 0], ["I", "4b", 0.5, 0.5, 0.5]], "relaxed_in": "r²SCAN", "starting_structure": "a measured one from the Crystallography Open Database"}, "notes_on_the_results": {"notes": ["Elastic constants in GPa (atoms relaxed under strains of about 1%): C₁₁ = 27.6, C₁₂ = 2.8, C₄₄ = 3.0.", "A polycrystal, by Hill's mean: bulk modulus 11.0 GPa, shear modulus 5.5 GPa, Young's modulus 14.2 GPa, Poisson's ratio 0.29. The crystal is so anisotropic that the mean is only a rough guide, since Reuss's and Voigt's bounds put the shear modulus between 4.3 and 6.8 GPa."]}, "run_times": {"this_calculation": ["Our DFT code, r²SCAN relaxation in a fixed cell for the elastic constants, 2 runs (2 atoms, 6×6×6 k-mesh, 1 step): 12 to 13 s each on 4 vCPUs (Intel Xeon)."]}}